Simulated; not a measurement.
{"formula": "Au6Sn2Ge", "space_group": "C2/m", "property": "Bader charges", "method": {"name": "r²SCAN, with Bader's analysis of the density", "program": "our DFT code", "known_error": "In our tests on over 100 crystals, our DFT code's and VASP's mean charges of an element differed by 0.01 e in the median, and by about 0.3 e at most, in perchlorates, where our DFT code's match a calculation with all the electrons."}, "notes": ["Sites are numbered by element in the order of the structure's list, and are given only where an element's atoms differ by 0.05 e or more.", "A Bader charge is not an oxidation state: in a salt it's usually smaller, and in an alloy it also counts how the atoms share the space.", "Our own script averages the atoms' charges, and gives any maximum of the density on a bond between two like atoms of a non-metal or metalloid to those atoms.", "Electrons between the atoms, as in an electride, count as an atom's unless the density has a maximum there.", "The values leave out spin–orbit coupling."], "structure": {"cell": {"a": 17.063, "b": 3.73, "c": 6.351, "beta": 110}, "sites": [["Au", "4i", 0.1103, 0, 0.8166], ["Au", "4i", 0.2621, 0, 0.1863], ["Au", "4i", 0.471, 0, 0.6818], ["Sn", "4i", 0.1614, 0, 0.4442], ["Ge", "2a", 0, 0, 0]], "relaxed_in": "r²SCAN", "starting_structure": "a calculated one from the Alexandria database"}, "values": {"mean_charges_e": {"Au": -0.35, "Sn": 0.77, "Ge": 0.55}, "charges_of_unlike_sites_e": {"Au1": -0.24, "Au2": -0.37, "Au3": -0.43}, "mean_basin_volumes_Å3": {"Au": 22.4, "Sn": 20.0, "Ge": 15.4}}, "ground_state": {"method": "r²SCAN", "program": "our DFT code", "energy_above_hull_meV_per_atom": 110, "magnetic_order": "none"}, "run_times": {"this_property": ["Our DFT code, r²SCAN single point with Bader charges (9 atoms, 480 k-points): 12 s on 16 vCPUs (Intel Xeon)."]}}